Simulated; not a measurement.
{"material": "amorphous SiO₂/largely crystalline HfO₂ with an oxide layer of 75% Sn and 25% Tm", "family": "dipole layers between amorphous silica and largely crystalline hafnia", "design": {"dopant": "Sn", "codopant": "Tm", "share": 25}, "added_cations_1e14_per_cm2": {"Sn": 5.44, "Tm": 1.81}, "method": "Learned potentials made this structure. NEP89 quenched the two films, and PET-MAD relaxed them, and then, with every mass set to 25 u, melted the middle of the stack at 5000 K, held it at 3200 K for 4.5 ps, cooled it to 1400 K in 9 ps and then to 100 K, and relaxed it. r²SCAN in our DFT code at 500 eV (PAW, Γ point, dipole correction) then relaxed it for up to 12 steps, towards 0.12 eV/Å. Atoms tagged 0 stayed where the potentials put them, and those tagged 2 moved as one body. The undoped stacks' and crystalline oxides' values were calculated beforehand in our DFT code, with the same PAW files. A threshold shift is the vacuum step of a blank, which is the same stack with a layer of HfO₂, less this stack's. The learned potential is poor for open 4f shells, so it melted Lu in place of Tm, and only the DFT relaxation tells the two apart. There Tm is trivalent, with its 4f electrons held in the core, so their levels are left out of the gap.", "check_against_measurements": "This method missed its check: for six elements, differences between mean shifts were 0.32 V off, where 0.25 was allowed and predicting no change gives 0.44. That supports a large change's direction, and not its size. The other quantities are unchecked. No measured shift was compared for Sn. No measured shift was compared for Tm.", "limits": "There is no silicon channel, gate metal or fixed charge, and the layer was put at the interface by hand. The potentials have no explicit long-range electrostatics. PET-MAD's energies favour large dipoles more than r²SCAN's do, so it probably exaggerates differences between layers. The slab's free faces can set its gap. The melt's height is fixed by an assumed volume for each oxide, which the added thickness mostly repeats.", "note": "This is one small glass. Its step scatters from glass to glass by 0.6 to 1.2 V, depending on the layer, so only the mean of many is a prediction. A state's shares are as our DFT code divides it among the atoms, and another division would give other shares.", "caution": "Some of these results are doubtful; see the notes after them.", "zero_of_the_shifts": "The blank only adds HfO₂ to HfO₂, which should shift nothing, yet its vacuum step lies 0.26 ± 0.05 V from that of the stack with no layer, for an unknown cause. So the zero of these shifts is unsure by about that much, and those from the blank were mostly more negative than the measured ones. This layer's mean shift is negative from the blank and positive from the stack with no layer, so the calculation doesn't show which way it moves a threshold.", "threshold_shift_of_all_cells_V": {"mean": -0.07, "standard_error": 0.075, "cells": 117, "mean_from_the_stack_with_no_layer": 0.19}, "r2SCAN": {"vacuum_step_hafnia_less_silica_eV": -0.945, "slab_gap_eV": 2.24, "highest_filled_state_shares": {"O": 0.96, "Si": 0.0, "Hf": 0.04, "Sn": 0.0, "Tm": 0.0}, "lowest_empty_state_shares": {"O": 0.56, "Si": 0.02, "Hf": 0.01, "Sn": 0.4, "Tm": 0.0}, "threshold_shift_V": 0.149, "largest_force_left_eV_per_angstrom": 0.459, "dopants": {"Sn": {"effective_coordination_number": 4.92, "oxygen_bond_angstrom": 2.028, "share_of_its_oxygens_on_Si": 0.26, "share_of_its_oxygens_on_Hf": 0.57}, "Tm": {"effective_coordination_number": 4.38, "oxygen_bond_angstrom": 2.182, "share_of_its_oxygens_on_Si": 0.62, "share_of_its_oxygens_on_Hf": 0.12}}, "Si_O_Si_bridges": 41, "oxygens_on_one_Si": 13, "O_O_bonds": 0}, "structure_from_the_learned_potentials": {"cell_angstrom": [10.5, 10.5, 29.0], "elements": "O Si O O Si O O O Si O O O Si Si O O Si O O Si Si Si O O O O O O O Si Si O O Si O Si Si O Si O O O O O O O Si O O Si O Si O Si O Si O O O Si O O O Si O O Si Si O O O O O O Hf O O Hf O Hf O Hf O O Hf O O O O O O Hf O O Hf Hf O O Hf O Hf O O O O O O Hf Hf Hf O Hf O Hf Hf O Hf O O O O Hf O O O Hf Hf O O Hf O O O Hf O O Hf O O O Hf O O O O O O Sn Sn O Tm Sn O Sn Sn O O Sn O Tm O O O O O O O", "tags": "11101001111001111000000001101101110011010000100011111010011010010000101122212222121121212211212111112211211111222112112211221221122212111222122111111111111111111111111", "positions_angstrom": [[1.687, 3.055, 13.676], [1.488, 4.073, 16.582], [5.981, 6.163, 8.955], [5.727, 4.44, 7.201], [5.968, 8.286, 10.967], [9.86, 3.636, 5.802], [4.069, 10.345, 7.54], [7.439, 7.887, 10.292], [2.103, 0.809, 10.8], [6.75, 3.822, 9.577], [3.64, 3.011, 19.654], [3.89, 1.062, 5.198], [5.192, 7.603, 5.986], [7.135, 0.526, 11.947], [0.957, 5.289, 10.321], [3.187, 5.893, 9.115], [1.589, 6.253, 9.225], [2.062, 2.992, 5.55], [9.553, 6.292, 5.96], [6.739, 4.906, 8.359], [4.602, 10.347, 5.995], [10.162, 10.208, 6.428], [0.714, 2.523, 7.738], [4.682, 3.587, 5.114], [3.867, 2.398, 7.456], [0.363, 6.282, 13.89], [4.512, 3.424, 11.011], [0.279, 1.008, 5.63], [9.06, 2.28, 9.423], [8.457, 8.596, 9.271], [3.622, 2.554, 5.837], [1.436, 7.823, 9.653], [6.556, 2.018, 11.619], [0.965, 7.805, 13.457], [6.201, 0.14, 6.163], [4.479, 6.776, 8.829], [0.581, 8.684, 10.693], [0.593, 1.517, 10.296], [4.22, 1.172, 8.482], [2.941, 0.969, 9.458], [7.399, 4.626, 5.226], [4.439, 8.884, 5.288], [8.222, 4.952, 7.673], [5.248, 6.187, 5.191], [5.528, 1.547, 9.294], [1.017, 6.368, 7.667], [5.783, 4.693, 5.609], [9.318, 7.638, 8.295], [1.467, 10.017, 18.026], [10.196, 6.068, 15.402], [6.222, 9.912, 11.185], [5.823, 2.755, 10.379], [1.571, 9.858, 11.164], [8.778, 4.847, 6.126], [0.377, 8.879, 14.488], [7.301, 9.563, 6.665], [8.658, 9.953, 5.886], [9.056, 8.088, 18.154], [5.61, 7.492, 12.305], [10.303, 7.266, 7.051], [8.686, 0.754, 11.449], [10.142, 0.188, 7.982], [4.367, 7.405, 7.356], [9.481, 2.081, 11.033], [7.586, 9.566, 8.268], [0.325, 8.695, 6.397], [10.347, 1.604, 8.749], [0.586, 2.57, 6.122], [9.802, 3.35, 11.873], [6.732, 8.081, 6.263], [9.673, 9.247, 10.136], [4.726, 8.02, 9.899], [8.752, 9.524, 21.872], [5.252, 6.801, 22.071], [1.753, 8.275, 23.457], [5.469, 5.524, 15.128], [3.494, 1.879, 23.881], [10.499, 0.439, 22.351], [5.246, 4.272, 21.875], [10.499, 5.688, 22.358], [8.662, 5.484, 18.063], [5.254, 8.274, 23.462], [6.035, 7.311, 17.195], [6.697, 3.052, 19.357], [7.0, 0.437, 22.358], [1.23, 2.458, 16.695], [6.998, 1.877, 23.886], [8.958, 2.633, 18.295], [0.002, 9.57, 23.824], [1.75, 6.8, 22.069], [2.471, 0.154, 15.232], [8.492, 4.228, 19.61], [1.749, 1.551, 22.065], [4.804, 5.097, 17.869], [8.746, 3.024, 23.462], [1.982, 9.11, 19.732], [2.906, 4.43, 15.907], [0.381, 7.08, 16.466], [7.097, 1.782, 17.783], [10.365, 0.348, 16.212], [1.747, 3.023, 23.458], [7.006, 9.57, 23.834], [1.418, 4.854, 18.011], [7.028, 0.41, 20.334], [3.502, 7.131, 23.881], [3.458, 0.077, 20.273], [7.385, 1.263, 15.848], [5.127, 4.293, 19.752], [10.464, 1.199, 18.234], [1.603, 9.114, 16.155], [10.499, 1.876, 23.882], [3.5, 5.688, 22.356], [8.751, 6.801, 22.07], [5.36, 9.9, 19.75], [1.95, 3.994, 19.81], [8.749, 1.554, 22.069], [10.483, 6.691, 18.573], [6.875, 3.772, 16.671], [3.504, 9.573, 23.832], [0.004, 7.128, 23.885], [0.834, 2.492, 19.442], [8.86, 9.339, 19.818], [5.258, 9.522, 21.876], [5.25, 1.55, 22.072], [6.956, 5.395, 20.276], [8.753, 8.274, 23.459], [6.999, 5.686, 22.359], [10.392, 5.278, 20.152], [0.084, 8.116, 20.08], [3.499, 0.437, 22.355], [6.99, 4.319, 23.836], [1.756, 9.522, 21.871], [0.199, 4.558, 15.714], [5.246, 3.025, 23.46], [4.07, 8.368, 19.26], [10.434, 0.19, 20.128], [3.891, 6.983, 17.882], [8.741, 4.274, 21.878], [7.004, 7.127, 23.886], [1.747, 4.272, 21.875], [7.15, 5.701, 16.52], [10.492, 4.319, 23.832], [3.495, 4.322, 23.833], [3.508, 5.567, 20.239], [9.978, 1.152, 13.738], [6.934, 8.548, 19.493], [3.087, 5.034, 12.72], [7.287, 8.869, 17.435], [5.317, 0.696, 15.314], [7.189, 0.177, 13.5], [4.273, 6.589, 13.599], [8.737, 0.093, 14.882], [8.546, 0.123, 18.183], [3.588, 3.105, 12.785], [4.825, 3.835, 16.08], [8.604, 6.104, 15.28], [5.014, 2.043, 16.945], [1.075, 1.509, 14.839], [2.545, 7.747, 13.487], [0.854, 4.724, 12.362], [1.944, 7.357, 18.601], [5.93, 10.383, 17.802], [0.25, 7.818, 12.003], [4.753, 2.636, 14.325], [7.886, 8.961, 15.578], [3.244, 7.961, 16.301], [2.834, 1.393, 12.061]]}, "structure_after_r2SCAN": {"cell_angstrom": [10.5, 10.5, 29.0], "elements": "O Si O O Si O O O Si O O O Si Si O O Si O O Si Si Si O O O O O O O Si Si O O Si O Si Si O Si O O O O O O O Si O O Si O Si O Si O Si O O O Si O O O Si O O Si Si O O O O O O Hf O O Hf O Hf O Hf O O Hf O O O O O O Hf O O Hf Hf O O Hf O Hf O O O O O O Hf Hf Hf O Hf O Hf Hf O Hf O O O O Hf O O O Hf Hf O O Hf O O O Hf O O Hf O O O Hf O O O O O O Sn Sn O Tm Sn O Sn Sn O O Sn O Tm O O O O O O O", "tags": "11101001111001111000000001101101110011010000100011111010011010010000101122212222121121212211212111112211211111222112112211221221122212111222122111111111111111111111111", "positions_angstrom": [[1.735, 3.16, 13.579], [1.634, 4.199, 16.455], [5.981, 6.161, 8.966], [5.727, 4.44, 7.201], [5.931, 8.318, 10.981], [9.86, 3.636, 5.802], [4.069, 10.345, 7.54], [7.419, 7.938, 10.324], [2.119, 0.843, 10.799], [6.778, 3.827, 9.569], [3.854, 3.251, 19.686], [3.89, 1.062, 5.198], [5.192, 7.603, 5.986], [6.991, 0.633, 11.937], [0.931, 5.296, 10.271], [3.186, 5.899, 9.119], [1.595, 6.273, 9.204], [2.062, 2.992, 5.55], [9.553, 6.292, 5.96], [6.739, 4.906, 8.359], [4.602, 10.347, 5.995], [10.162, 10.208, 6.428], [0.714, 2.523, 7.738], [4.682, 3.587, 5.114], [3.867, 2.398, 7.456], [0.318, 6.37, 13.835], [4.442, 3.529, 10.853], [0.279, 1.008, 5.63], [9.043, 2.227, 9.453], [8.454, 8.602, 9.274], [3.622, 2.554, 5.837], [1.446, 7.846, 9.635], [6.439, 2.117, 11.617], [0.824, 7.925, 13.47], [6.201, 0.14, 6.163], [4.479, 6.776, 8.829], [0.599, 8.732, 10.654], [0.572, 1.5, 10.317], [4.22, 1.172, 8.482], [2.919, 0.991, 9.436], [7.399, 4.626, 5.226], [4.439, 8.884, 5.288], [8.222, 4.952, 7.673], [5.248, 6.187, 5.191], [5.527, 1.556, 9.291], [1.017, 6.368, 7.667], [5.783, 4.693, 5.609], [9.318, 7.638, 8.295], [1.743, 10.162, 17.858], [10.243, 6.132, 15.363], [6.174, 9.953, 11.217], [5.772, 2.817, 10.316], [1.604, 9.882, 11.172], [8.778, 4.847, 6.126], [0.146, 9.0, 14.472], [7.301, 9.563, 6.665], [8.658, 9.953, 5.886], [9.184, 8.172, 18.052], [5.52, 7.611, 12.356], [10.303, 7.266, 7.051], [8.573, 0.791, 11.555], [10.142, 0.188, 7.982], [4.367, 7.405, 7.356], [9.46, 2.054, 11.061], [7.586, 9.566, 8.268], [0.325, 8.695, 6.397], [10.347, 1.604, 8.749], [0.586, 2.57, 6.122], [9.8, 3.339, 11.871], [6.732, 8.081, 6.263], [9.671, 9.284, 10.133], [4.723, 8.03, 9.894], [8.921, 9.858, 21.733], [5.421, 7.135, 21.932], [1.922, 8.61, 23.318], [5.557, 5.697, 15.08], [3.663, 2.214, 23.742], [10.668, 0.773, 22.212], [5.414, 4.606, 21.735], [10.668, 6.022, 22.218], [8.846, 5.568, 17.904], [5.423, 8.609, 23.322], [6.187, 7.358, 17.27], [6.876, 3.367, 19.147], [7.169, 0.771, 22.219], [1.436, 2.576, 16.562], [7.167, 2.211, 23.747], [9.169, 2.722, 18.362], [0.171, 9.905, 23.685], [1.919, 7.135, 21.93], [2.559, 0.16, 15.004], [8.669, 4.449, 19.534], [1.918, 1.886, 21.926], [4.888, 5.173, 17.743], [8.915, 3.358, 23.323], [2.178, 9.348, 19.623], [2.995, 4.555, 15.659], [0.519, 7.167, 16.339], [7.385, 1.784, 18.006], [10.6, 0.448, 16.184], [1.916, 3.357, 23.319], [7.174, 9.905, 23.695], [1.682, 5.024, 17.857], [7.034, 0.914, 20.05], [3.671, 7.465, 23.742], [3.62, 0.343, 20.119], [7.813, 1.387, 15.882], [5.326, 4.537, 19.672], [10.735, 1.34, 18.155], [1.854, 9.137, 16.023], [10.668, 2.21, 23.743], [3.669, 6.022, 22.217], [8.92, 7.136, 21.931], [5.485, 10.12, 19.64], [2.149, 4.203, 19.709], [8.918, 1.888, 21.929], [10.666, 6.846, 18.441], [6.925, 3.826, 16.452], [3.673, 9.908, 23.693], [0.172, 7.463, 23.746], [1.124, 2.676, 19.274], [9.146, 9.44, 19.733], [5.426, 9.856, 21.737], [5.419, 1.884, 21.933], [7.143, 5.665, 20.133], [8.922, 8.609, 23.319], [7.168, 6.021, 22.22], [10.582, 5.475, 19.995], [0.292, 8.268, 19.969], [3.668, 0.772, 22.216], [7.159, 4.654, 23.696], [1.925, 9.856, 21.732], [0.271, 4.635, 15.671], [5.415, 3.359, 23.321], [4.208, 8.579, 19.187], [10.695, 0.356, 20.002], [4.002, 7.082, 17.918], [8.91, 4.608, 21.738], [7.173, 7.461, 23.747], [1.916, 4.606, 21.736], [7.244, 5.77, 16.469], [10.661, 4.653, 23.692], [3.664, 4.656, 23.693], [3.7, 5.886, 20.0], [10.08, 1.146, 13.688], [7.16, 8.83, 19.53], [3.068, 5.223, 12.694], [7.393, 8.934, 17.434], [6.051, 1.459, 15.012], [6.895, 0.419, 13.56], [4.184, 6.787, 13.753], [9.097, -0.015, 14.954], [8.817, 0.217, 18.141], [3.588, 3.294, 12.647], [4.887, 4.025, 16.013], [8.662, 6.222, 15.216], [5.038, 2.063, 16.592], [1.222, 1.584, 14.734], [2.386, 7.999, 13.799], [0.798, 4.81, 12.311], [2.071, 7.593, 18.421], [6.125, 10.51, 17.693], [0.274, 7.856, 11.961], [4.966, 2.906, 14.064], [7.873, 9.095, 15.519], [3.494, 7.984, 16.212], [2.869, 1.501, 12.018]]}, "notes_on_the_results": {"known_limit": "Where our DFT code holds a lanthanide's 4f shell in the core, it uses pslibrary's PAW files with an added f projector. That projector was set by agreement with VASP, so a repeat in VASP isn't wholly independent. "}, "run_times": ["melt and quench of 2 cells with the learned potential PET-MAD, 64 runs (167 atoms): 2,134 to 5,450 s each on 4 vCPUs (AMD EPYC, Intel Xeon).", "r²SCAN relaxation in our DFT code, 127 runs (167 atoms): 148 to 1,973 s each on 16 vCPUs (AMD EPYC, Intel Xeon).", "HSE06 single point in our DFT code, 4 runs (167 atoms): 492 to 807 s each on 16 vCPUs (AMD EPYC)."]}